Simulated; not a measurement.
{"material": "amorphous Sr₀.₇P₀.₃O₀.₈₈N₀.₃₈ on GaN", "family": "amorphous insulators on GaN and silicon carbide", "design": {"channel": "GaN", "host": "Sr", "guest": "P", "share": 0.3, "nitrogen": 0.3}, "what": "one periodic stack of amorphous Sr₀.₇P₀.₃O₀.₈₈N₀.₃₈ and GaN(0001), with two interfaces", "formula": "Ga120Sr35H18N141O50P15", "method": "Quenched from the melt with the learned potential PET-MAD, and partly relaxed in r²SCAN with the channel's inner planes held. The barriers use this stack's line-up, HSE06 edges for the channel, and dielectric-dependent PBE0 edges for the vibrating glass. The channel is two mirrored halves, whose backs are capped with hydrogen and face each other across a gap.", "check_against_measurements": {"summary": "Barriers for holes were compared with 18 photoemission values from three groups, mostly of simple oxides on GaN. A change of insulator within one group's values was 0.63 eV off, against 1.03 eV for predicting no change, but among the metal oxides alone it was hardly better than predicting no change. Barriers for electrons failed the same check (1.6 eV off, no better than no change), and oxynitrides, the interface's own dipole and the other properties are unchecked.", "properties": {"barrier for holes": {"bar": "missed, with an error in a change of 0.63 eV, where 0.5 was allowed and predicting no change gives 1.03", "least_change_taken_as_resolved": "0.65 eV"}}, "failed": {"barrier for electrons": "an error in a change of 1.63 eV, against a bar of 0.50 and 1.60 for predicting no change"}}, "known_limit": "Against 12 measured cases on GaN and SiC, ten of this method's conduction edges were within about 0.8 eV, as often high as low. MgO's was about 3 eV too low, and that of an oxide of Al and Ti 1.5 eV too high. So a change in the barrier for electrons between insulators was no better than predicting none.", "caveats": ["By our own rule, a cell is partly crystallised if its cations' strongest Bragg peak is over half a perfect crystal's. Glassy ones have 0.15 to 0.4 of it, and some lie between.", "The hybrid's gaps of these glasses can miss those of real films by about 2 eV either way. Silica's is 9.9 eV against a measured 8.9 (Afanas'ev and Stesmans, 2000), and MgO's barriers on GaN are 2.3 eV for holes and 0.1 for electrons, against a measured 1.2 and 2.8 (Supardan and colleagues, 2019)."], "quench_ps": 13.8, "partly_crystallised": false, "strongest_bragg_peak_of_the_cations": 0.184, "barriers_ev": {"electrons": null, "holes": null}, "r2scan_gap_at_one_k_point_ev": 0.005, "largest_force_left_ev_angstrom": 0.39, "structure_from_learned_potential": {"lattice_angstrom": [[9.567, 5.524, 0.0], [-9.567, 5.524, 0.0], [0.0, 0.0, 51.255]], "sites_fractional": [["Ga", 0.0055, 0.5011, 0.5504], ["Ga", 0.1713, 0.8473, 0.5497], ["Ga", 0.9908, 0.9932, 0.5455], ["Ga", 0.186, 0.3344, 0.5475], ["Ga", 0.3365, 0.6695, 0.5482], ["Ga", 0.3357, 0.1851, 0.5462], ["Ga", 0.478, 0.4822, 0.5465], ["Ga", 0.6623, 0.8394, 0.5486], ["Ga", 0.5077, 0.0231, 0.5484], ["Ga", 0.672, 0.3373, 0.5381], ["Ga", 0.8146, 0.6559, 0.5501], ["Ga", 0.8442, 0.1679, 0.5446], ["N", 0.1677, 0.6739, 0.5376], ["N", 0.3362, 0.0134, 0.5356], ["N", 0.1572, 0.1574, 0.5336], ["N", 0.3308, 0.5068, 0.5325], ["N", 0.4986, 0.8462, 0.5364], ["N", 0.5066, 0.3364, 0.5322], ["N", 0.6517, 0.662, 0.5369], ["N", 0.8293, 0.9966, 0.5332], ["N", 0.6792, 0.1733, 0.5335], ["N", 0.8405, 0.5046, 0.5353], ["N", 0.9906, 0.8244, 0.5371], ["N", 0.0124, 0.338, 0.5366], ["Ga", 0.1675, 0.668, 0.4982], ["Ga", 0.3333, 0.001, 0.4972], ["Ga", 0.1648, 0.1654, 0.4959], ["Ga", 0.3328, 0.5014, 0.4956], ["Ga", 0.4996, 0.8345, 0.4976], ["Ga", 0.4987, 0.3337, 0.4945], ["Ga", 0.6645, 0.6663, 0.4977], ["Ga", 0.8326, 0.9986, 0.4957], ["Ga", 0.6673, 0.1645, 0.4951], ["Ga", 0.8378, 0.5041, 0.4962], ["Ga", 0.9992, 0.8317, 0.4977], ["Ga", 0.0032, 0.3355, 0.4973], ["N", 0.0, 0.5, 0.4843], ["N", 0.1667, 0.8333, 0.4843], ["N", 0.0, 0.0, 0.4843], ["N", 0.1667, 0.3333, 0.4843], ["N", 0.3333, 0.6667, 0.4843], ["N", 0.3333, 0.1667, 0.4843], ["N", 0.5, 0.5, 0.4843], ["N", 0.6667, 0.8333, 0.4843], ["N", 0.5, 0.0, 0.4843], ["N", 0.6667, 0.3333, 0.4843], ["N", 0.8333, 0.6667, 0.4843], ["N", 0.8333, 0.1667, 0.4843], ["Ga", 0.0, 0.5, 0.4461], ["Ga", 0.1667, 0.8333, 0.4461], ["Ga", 0.0, 0.0, 0.4461], ["Ga", 0.1667, 0.3333, 0.4461], ["Ga", 0.3333, 0.6667, 0.4461], ["Ga", 0.3333, 0.1667, 0.4461], ["Ga", 0.5, 0.5, 0.4461], ["Ga", 0.6667, 0.8333, 0.4461], ["Ga", 0.5, 0.0, 0.4461], ["Ga", 0.6667, 0.3333, 0.4461], ["Ga", 0.8333, 0.6667, 0.4461], ["Ga", 0.8333, 0.1667, 0.4461], ["N", 0.1667, 0.6667, 0.4336], ["N", 0.3333, 1.0, 0.4336], ["N", 0.1667, 0.1667, 0.4336], ["N", 0.3333, 0.5, 0.4336], ["N", 0.5, 0.8333, 0.4336], ["N", 0.5, 0.3333, 0.4336], ["N", 0.6667, 0.6667, 0.4336], ["N", 0.8333, 1.0, 0.4336], ["N", 0.6667, 0.1667, 0.4336], ["N", 0.8333, 0.5, 0.4336], ["N", 0.0, 0.8333, 0.4336], ["N", 1.0, 0.3333, 0.4336], ["Ga", 0.1667, 0.6667, 0.3954], ["Ga", 0.3333, 1.0, 0.3954], ["Ga", 0.1667, 0.1667, 0.3954], ["Ga", 0.3333, 0.5, 0.3954], ["Ga", 0.5, 0.8333, 0.3954], ["Ga", 0.5, 0.3333, 0.3954], ["Ga", 0.6667, 0.6667, 0.3954], ["Ga", 0.8333, 1.0, 0.3954], ["Ga", 0.6667, 0.1667, 0.3954], ["Ga", 0.8333, 0.5, 0.3954], ["Ga", 0.0, 0.8333, 0.3954], ["Ga", 1.0, 0.3333, 0.3954], ["N", 0.0, 0.5, 0.3829], ["N", 0.1667, 0.8333, 0.3829], ["N", 0.0, 0.0, 0.3829], ["N", 0.1667, 0.3333, 0.3829], ["N", 0.3333, 0.6667, 0.3829], ["N", 0.3333, 0.1667, 0.3829], ["N", 0.5, 0.5, 0.3829], ["N", 0.6667, 0.8333, 0.3829], ["N", 0.5, 0.0, 0.3829], ["N", 0.6667, 0.3333, 0.3829], ["N", 0.8333, 0.6667, 0.3829], ["N", 0.8333, 0.1667, 0.3829], ["Ga", 0.0, 0.5, 0.3447], ["Ga", 0.1667, 0.8333, 0.3447], ["Ga", 0.0, 0.0, 0.3447], ["Ga", 0.1667, 0.3333, 0.3447], ["Ga", 0.3333, 0.6667, 0.3447], ["Ga", 0.3333, 0.1667, 0.3447], ["Ga", 0.5, 0.5, 0.3447], ["Ga", 0.6667, 0.8333, 0.3447], ["Ga", 0.5, 0.0, 0.3447], ["Ga", 0.6667, 0.3333, 0.3447], ["Ga", 0.8333, 0.6667, 0.3447], ["Ga", 0.8333, 0.1667, 0.3447], ["N", 0.1667, 0.6667, 0.3322], ["N", 0.3333, 1.0, 0.3322], ["N", 0.1667, 0.1667, 0.3322], ["N", 0.3333, 0.5, 0.3322], ["N", 0.5, 0.8333, 0.3322], ["N", 0.5, 0.3333, 0.3322], ["N", 0.6667, 0.6667, 0.3322], ["N", 0.8333, 1.0, 0.3322], ["N", 0.6667, 0.1667, 0.3322], ["N", 0.8333, 0.5, 0.3322], ["N", 0.0, 0.8333, 0.3322], ["N", 1.0, 0.3333, 0.3322], ["H", 0.3333, 1.0, 0.3123], ["H", 0.1667, 0.1667, 0.3123], ["H", 0.3333, 0.5, 0.3123], ["H", 0.5, 0.8333, 0.3123], ["H", 0.6667, 0.6667, 0.3123], ["H", 0.6667, 0.1667, 0.3123], ["H", 0.8333, 0.5, 0.3123], ["H", 0.0, 0.8333, 0.3123], ["H", 1.0, 0.3333, 0.3123], ["Ga", 0.9786, 0.4864, 0.9994], ["Ga", 0.1664, 0.825, 0.9978], ["Ga", 0.0051, 0.9967, 0.9984], ["Ga", 0.1732, 0.346, 0.998], ["Ga", 0.3329, 0.6681, 0.0025], ["Ga", 0.3308, 0.1636, 0.0031], ["Ga", 0.5065, 0.4956, 0.0029], ["Ga", 0.6562, 0.8253, 0.0004], ["Ga", 0.5058, 0.0024, 0.9993], ["Ga", 0.6932, 0.3377, 0.9951], ["Ga", 0.8391, 0.672, 0.0027], ["Ga", 0.8481, 0.1619, 0.9978], ["N", 0.1578, 0.6558, 0.0116], ["N", 0.3327, 0.9949, 0.0114], ["N", 0.165, 0.1711, 0.011], ["N", 0.3414, 0.5041, 0.0123], ["N", 0.4973, 0.8349, 0.0144], ["N", 0.499, 0.3282, 0.0138], ["N", 0.6681, 0.6658, 0.0128], ["N", 0.8329, 0.9889, 0.0116], ["N", 0.6776, 0.1671, 0.0105], ["N", 0.8268, 0.5034, 0.0148], ["N", 0.0081, 0.8356, 0.0134], ["N", 0.0039, 0.3323, 0.0124], ["Ga", 0.164, 0.665, 0.0501], ["Ga", 0.3332, 0.9981, 0.0503], ["Ga", 0.1657, 0.1676, 0.0501], ["Ga", 0.3339, 0.4998, 0.0508], ["Ga", 0.5002, 0.8342, 0.0515], ["Ga", 0.5016, 0.3328, 0.0509], ["Ga", 0.6672, 0.667, 0.0511], ["Ga", 0.8335, 0.9989, 0.0499], ["Ga", 0.6686, 0.1681, 0.0493], ["Ga", 0.8318, 0.4994, 0.0515], ["Ga", 0.0018, 0.8343, 0.0509], ["Ga", 0.0003, 0.3331, 0.0502], ["N", 0.0, 0.5, 0.0632], ["N", 0.1667, 0.8333, 0.0632], ["N", 0.0, 0.0, 0.0632], ["N", 0.1667, 0.3333, 0.0632], ["N", 0.3333, 0.6667, 0.0632], ["N", 0.3333, 0.1667, 0.0632], ["N", 0.5, 0.5, 0.0632], ["N", 0.6667, 0.8333, 0.0632], ["N", 0.5, 0.0, 0.0632], ["N", 0.6667, 0.3333, 0.0632], ["N", 0.8333, 0.6667, 0.0632], ["N", 0.8333, 0.1667, 0.0632], ["Ga", 0.0, 0.5, 0.1013], ["Ga", 0.1667, 0.8333, 0.1013], ["Ga", 0.0, 0.0, 0.1013], ["Ga", 0.1667, 0.3333, 0.1013], ["Ga", 0.3333, 0.6667, 0.1013], ["Ga", 0.3333, 0.1667, 0.1013], ["Ga", 0.5, 0.5, 0.1013], ["Ga", 0.6667, 0.8333, 0.1013], ["Ga", 0.5, 0.0, 0.1013], ["Ga", 0.6667, 0.3333, 0.1013], ["Ga", 0.8333, 0.6667, 0.1013], ["Ga", 0.8333, 0.1667, 0.1013], ["N", 0.1667, 0.6667, 0.1138], ["N", 0.3333, 1.0, 0.1138], ["N", 0.1667, 0.1667, 0.1138], ["N", 0.3333, 0.5, 0.1138], ["N", 0.5, 0.8333, 0.1138], ["N", 0.5, 0.3333, 0.1138], ["N", 0.6667, 0.6667, 0.1138], ["N", 0.8333, 1.0, 0.1138], ["N", 0.6667, 0.1667, 0.1138], ["N", 0.8333, 0.5, 0.1138], ["N", 0.0, 0.8333, 0.1138], ["N", 1.0, 0.3333, 0.1138], ["Ga", 0.1667, 0.6667, 0.152], ["Ga", 0.3333, 1.0, 0.152], ["Ga", 0.1667, 0.1667, 0.152], ["Ga", 0.3333, 0.5, 0.152], ["Ga", 0.5, 0.8333, 0.152], ["Ga", 0.5, 0.3333, 0.152], ["Ga", 0.6667, 0.6667, 0.152], ["Ga", 0.8333, 1.0, 0.152], ["Ga", 0.6667, 0.1667, 0.152], ["Ga", 0.8333, 0.5, 0.152], ["Ga", 0.0, 0.8333, 0.152], ["Ga", 1.0, 0.3333, 0.152], ["N", 0.0, 0.5, 0.1645], ["N", 0.1667, 0.8333, 0.1645], ["N", 0.0, 0.0, 0.1645], ["N", 0.1667, 0.3333, 0.1645], ["N", 0.3333, 0.6667, 0.1645], ["N", 0.3333, 0.1667, 0.1645], ["N", 0.5, 0.5, 0.1645], ["N", 0.6667, 0.8333, 0.1645], ["N", 0.5, 0.0, 0.1645], ["N", 0.6667, 0.3333, 0.1645], ["N", 0.8333, 0.6667, 0.1645], ["N", 0.8333, 0.1667, 0.1645], ["Ga", 0.0, 0.5, 0.2027], ["Ga", 0.1667, 0.8333, 0.2027], ["Ga", 0.0, 0.0, 0.2027], ["Ga", 0.1667, 0.3333, 0.2027], ["Ga", 0.3333, 0.6667, 0.2027], ["Ga", 0.3333, 0.1667, 0.2027], ["Ga", 0.5, 0.5, 0.2027], ["Ga", 0.6667, 0.8333, 0.2027], ["Ga", 0.5, 0.0, 0.2027], ["Ga", 0.6667, 0.3333, 0.2027], ["Ga", 0.8333, 0.6667, 0.2027], ["Ga", 0.8333, 0.1667, 0.2027], ["N", 0.1667, 0.6667, 0.2152], ["N", 0.3333, 1.0, 0.2152], ["N", 0.1667, 0.1667, 0.2152], ["N", 0.3333, 0.5, 0.2152], ["N", 0.5, 0.8333, 0.2152], ["N", 0.5, 0.3333, 0.2152], ["N", 0.6667, 0.6667, 0.2152], ["N", 0.8333, 1.0, 0.2152], ["N", 0.6667, 0.1667, 0.2152], ["N", 0.8333, 0.5, 0.2152], ["N", 0.0, 0.8333, 0.2152], ["N", 1.0, 0.3333, 0.2152], ["H", 0.3333, 1.0, 0.2351], ["H", 0.1667, 0.1667, 0.2351], ["H", 0.3333, 0.5, 0.2351], ["H", 0.5, 0.8333, 0.2351], ["H", 0.6667, 0.6667, 0.2351], ["H", 0.6667, 0.1667, 0.2351], ["H", 0.8333, 0.5, 0.2351], ["H", 0.0, 0.8333, 0.2351], ["H", 1.0, 0.3333, 0.2351], ["Sr", 0.1152, 0.1963, 0.9389], ["O", 0.637, 0.7026, 0.8989], ["O", 0.7099, 0.2255, 0.6779], ["Sr", 0.6172, 0.7911, 0.7327], ["P", 0.7989, 0.3142, 0.8286], ["Sr", 0.7778, 0.1719, 0.7767], ["O", 0.4297, 0.3414, 0.7061], ["N", 0.0215, 0.6355, 0.7434], ["Sr", 0.0371, 0.2225, 0.7298], ["N", 0.5277, 0.7799, 0.6889], ["N", 0.2821, 0.4829, 0.8155], ["O", 0.7389, 0.5633, 0.88], ["P", 0.0819, 0.2272, 0.6589], ["P", 0.4877, 0.9182, 0.7691], ["N", 0.1417, 0.2257, 0.8645], ["N", 0.8674, 0.3457, 0.7403], ["O", 0.5396, 0.0986, 0.5821], ["Sr", 0.924, 0.4282, 0.6811], ["Sr", 0.5574, 0.4005, 0.8267], ["N", 0.1358, 0.795, 0.96], ["O", 0.9028, 0.4321, 0.8459], ["Sr", 0.7468, 0.204, 0.9411], ["O", 0.7693, 0.3635, 0.8021], ["N", 0.4277, 0.6165, 0.6445], ["Sr", 0.9885, 0.6897, 0.6045], ["O", 0.9685, 0.006, 0.5835], ["O", 0.4968, 0.0495, 0.8903], ["P", 0.016, 0.8289, 0.9531], ["P", 0.8304, 0.0054, 0.594], ["P", 0.8879, 0.9204, 0.783], ["O", 0.9783, 0.6345, 0.6532], ["O", 0.8505, 0.1489, 0.5818], ["N", 0.5933, 0.7799, 0.9649], ["Sr", 0.1046, 0.5458, 0.9441], ["N", 0.039, 0.9784, 0.9615], ["O", 0.3367, 0.7008, 0.9657], ["Sr", 0.3089, 0.5463, 0.8673], ["Sr", 0.4071, 0.8715, 0.6026], ["P", 0.4928, 0.7581, 0.6589], ["N", 0.2116, 0.2446, 0.6441], ["O", 0.4606, 0.8003, 0.9252], ["O", 0.9777, 0.801, 0.9224], ["Sr", 0.9836, 0.605, 0.8801], ["Sr", 0.7555, 0.0514, 0.6652], ["P", 0.5206, 0.304, 0.9622], ["N", 0.2756, 0.2954, 0.7483], ["N", 0.3679, 0.4448, 0.8103], ["N", 0.8691, 0.4206, 0.9676], ["O", 0.6524, 0.2335, 0.8419], ["Sr", 0.5624, 0.74, 0.8211], ["N", 0.3349, 0.3328, 0.5726], ["O", 0.9836, 0.4794, 0.5867], ["O", 0.5329, 0.8928, 0.6438], ["Sr", 0.7764, 0.5309, 0.9352], ["Sr", 0.7528, 0.2789, 0.6001], ["O", 0.5406, 0.5648, 0.8565], ["O", 0.555, 0.2882, 0.9332], ["Sr", 0.2769, 0.0769, 0.7611], ["O", 0.3613, 0.1902, 0.9652], ["O", 0.5402, 0.3532, 0.7503], ["O", 0.779, 0.6369, 0.8166], ["O", 0.3601, 0.6502, 0.5834], ["Sr", 0.2518, 0.7831, 0.7157], ["Sr", 0.4224, 0.5517, 0.9362], ["O", 0.1773, 0.6304, 0.6761], ["P", 0.0105, 0.4909, 0.7374], ["Sr", 0.7965, 0.5395, 0.7678], ["Sr", 0.3349, 0.5016, 0.6891], ["P", 0.2748, 0.24, 0.8797], ["O", 0.23, 0.112, 0.899], ["O", 0.2058, 0.3996, 0.9626], ["O", 0.8587, 0.2154, 0.8232], ["O", 0.2018, 0.7151, 0.6297], ["O", 0.3248, 0.0283, 0.7211], ["O", 0.3458, 0.3732, 0.8976], ["Sr", 0.2886, 0.5221, 0.7649], ["Sr", 0.1917, 0.4878, 0.6135], ["O", 0.8474, 0.0314, 0.6233], ["Sr", 0.805, 0.9108, 0.9419], ["O", 0.1883, 0.8902, 0.5852], ["O", 0.0003, 0.7879, 0.8457], ["O", 0.5356, 0.4564, 0.9639], ["P", 0.14, 0.7146, 0.6567], ["N", 0.1401, 0.4839, 0.7252], ["N", 0.7735, 0.7904, 0.8551], ["O", 0.5923, 0.9099, 0.7882], ["O", 0.8878, 0.137, 0.9635], ["O", 0.0142, 0.3142, 0.6499], ["O", 0.5825, 0.0204, 0.7472], ["O", 0.3884, 0.2413, 0.8605], ["O", 0.8628, 0.7182, 0.9654], ["Sr", 0.4162, 0.9949, 0.8477], ["O", 0.4833, 0.5423, 0.7364], ["O", 0.194, 0.8628, 0.6677], ["N", 0.9462, 0.0671, 0.7712], ["O", 0.7917, 0.7867, 0.7681], ["O", 0.4021, 0.7735, 0.7555], ["P", 0.4276, 0.3776, 0.7357], ["Sr", 0.6022, 0.2937, 0.8874], ["Sr", 0.0847, 0.2092, 0.8186], ["Sr", 0.9555, 0.2915, 0.8821], ["P", 0.4844, 0.8278, 0.9553], ["Sr", 0.6088, 0.9154, 0.8883], ["O", 0.3993, 0.9686, 0.7832], ["P", 0.672, 0.6528, 0.8735], ["Sr", 0.2429, 0.0954, 0.6844], ["O", 0.7656, 0.6064, 0.5848], ["O", 0.8614, 0.0673, 0.9041], ["Sr", 0.2068, 0.1181, 0.6022], ["O", 0.8355, 0.3907, 0.9061], ["O", 0.1392, 0.5253, 0.8965], ["O", 0.4504, 0.8007, 0.8517], ["P", 0.869, 0.7716, 0.8323], ["Sr", 0.5666, 0.6297, 0.6018], ["N", 0.0208, 0.1411, 0.6846], ["Sr", 0.3447, 0.9987, 0.9294], ["Sr", 0.9895, 0.9682, 0.8833], ["N", 0.9192, 0.9112, 0.8128], ["N", 0.5114, 0.9807, 0.9621], ["Sr", 0.5836, 0.2022, 0.7164], ["N", 0.6884, 0.8735, 0.5853]]}, "structure_after_r2scan": {"lattice_angstrom": [[9.567, 5.524, 0.0], [-9.567, 5.524, 0.0], [0.0, 0.0, 51.255]], "sites_fractional": [["Ga", 0.0033, 0.499, 0.5505], ["Ga", 0.1716, 0.8436, 0.5495], ["Ga", 0.9946, 0.9956, 0.5449], ["Ga", 0.1855, 0.3325, 0.5471], ["Ga", 0.3385, 0.6679, 0.5479], ["Ga", 0.3379, 0.1871, 0.5456], ["Ga", 0.4784, 0.4805, 0.5468], ["Ga", 0.6672, 0.8414, 0.5484], ["Ga", 0.5092, 0.0215, 0.549], ["Ga", 0.672, 0.3395, 0.5463], ["Ga", 0.82, 0.659, 0.5503], ["Ga", 0.8432, 0.1685, 0.5448], ["N", 0.1692, 0.6718, 0.5374], ["N", 0.337, 0.0126, 0.5361], ["N", 0.1598, 0.1584, 0.5329], ["N", 0.3319, 0.5053, 0.5324], ["N", 0.5008, 0.845, 0.5365], ["N", 0.5092, 0.3372, 0.5323], ["N", 0.6537, 0.6622, 0.5372], ["N", 0.8327, 0.9991, 0.533], ["N", 0.6786, 0.1745, 0.5343], ["N", 0.8411, 0.5055, 0.5355], ["N", 0.9944, 0.8271, 0.5366], ["N", 0.0128, 0.3372, 0.5364], ["Ga", 0.1668, 0.6672, 0.4982], ["Ga", 0.3338, 0.0013, 0.4975], ["Ga", 0.1656, 0.1658, 0.4956], ["Ga", 0.3333, 0.5012, 0.4956], ["Ga", 0.5001, 0.8352, 0.4978], ["Ga", 0.5015, 0.3341, 0.4952], ["Ga", 0.6646, 0.6658, 0.498], ["Ga", 0.8328, 0.9994, 0.4957], ["Ga", 0.6675, 0.1673, 0.4964], ["Ga", 0.8349, 0.5013, 0.4973], ["Ga", 0.9991, 0.8312, 0.4976], ["Ga", 0.003, 0.3353, 0.4974], ["N", 0.0, 0.5, 0.4843], ["N", 0.1667, 0.8333, 0.4843], ["N", 0.0, 0.0, 0.4843], ["N", 0.1667, 0.3333, 0.4843], ["N", 0.3333, 0.6667, 0.4843], ["N", 0.3333, 0.1667, 0.4843], ["N", 0.5, 0.5, 0.4843], ["N", 0.6667, 0.8333, 0.4843], ["N", 0.5, 0.0, 0.4843], ["N", 0.6667, 0.3333, 0.4843], ["N", 0.8333, 0.6667, 0.4843], ["N", 0.8333, 0.1667, 0.4843], ["Ga", 0.0, 0.5, 0.4461], ["Ga", 0.1667, 0.8333, 0.4461], ["Ga", 0.0, 0.0, 0.4461], ["Ga", 0.1667, 0.3333, 0.4461], ["Ga", 0.3333, 0.6667, 0.4461], ["Ga", 0.3333, 0.1667, 0.4461], ["Ga", 0.5, 0.5, 0.4461], ["Ga", 0.6667, 0.8333, 0.4461], ["Ga", 0.5, 0.0, 0.4461], ["Ga", 0.6667, 0.3333, 0.4461], ["Ga", 0.8333, 0.6667, 0.4461], ["Ga", 0.8333, 0.1667, 0.4461], ["N", 0.1667, 0.6667, 0.4336], ["N", 0.3333, 1.0, 0.4336], ["N", 0.1667, 0.1667, 0.4336], ["N", 0.3333, 0.5, 0.4336], ["N", 0.5, 0.8333, 0.4336], ["N", 0.5, 0.3333, 0.4336], ["N", 0.6667, 0.6667, 0.4336], ["N", 0.8333, 1.0, 0.4336], ["N", 0.6667, 0.1667, 0.4336], ["N", 0.8333, 0.5, 0.4336], ["N", 0.0, 0.8333, 0.4336], ["N", 1.0, 0.3333, 0.4336], ["Ga", 0.1667, 0.6667, 0.3954], ["Ga", 0.3333, 1.0, 0.3954], ["Ga", 0.1667, 0.1667, 0.3954], ["Ga", 0.3333, 0.5, 0.3954], ["Ga", 0.5, 0.8333, 0.3954], ["Ga", 0.5, 0.3333, 0.3954], ["Ga", 0.6667, 0.6667, 0.3954], ["Ga", 0.8333, 1.0, 0.3954], ["Ga", 0.6667, 0.1667, 0.3954], ["Ga", 0.8333, 0.5, 0.3954], ["Ga", 0.0, 0.8333, 0.3954], ["Ga", 1.0, 0.3333, 0.3954], ["N", 0.0, 0.5, 0.3829], ["N", 0.1667, 0.8333, 0.3829], ["N", 0.0, 0.0, 0.3829], ["N", 0.1667, 0.3333, 0.3829], ["N", 0.3333, 0.6667, 0.3829], ["N", 0.3333, 0.1667, 0.3829], ["N", 0.5, 0.5, 0.3829], ["N", 0.6667, 0.8333, 0.3829], ["N", 0.5, 0.0, 0.3829], ["N", 0.6667, 0.3333, 0.3829], ["N", 0.8333, 0.6667, 0.3829], ["N", 0.8333, 0.1667, 0.3829], ["Ga", 0.0, 0.5, 0.3447], ["Ga", 0.1667, 0.8333, 0.3447], ["Ga", 0.0, 0.0, 0.3447], ["Ga", 0.1667, 0.3333, 0.3447], ["Ga", 0.3333, 0.6667, 0.3447], ["Ga", 0.3333, 0.1667, 0.3447], ["Ga", 0.5, 0.5, 0.3447], ["Ga", 0.6667, 0.8333, 0.3447], ["Ga", 0.5, 0.0, 0.3447], ["Ga", 0.6667, 0.3333, 0.3447], ["Ga", 0.8333, 0.6667, 0.3447], ["Ga", 0.8333, 0.1667, 0.3447], ["N", 0.1667, 0.6667, 0.3322], ["N", 0.3333, 1.0, 0.3322], ["N", 0.1667, 0.1667, 0.3322], ["N", 0.3333, 0.5, 0.3322], ["N", 0.5, 0.8333, 0.3322], ["N", 0.5, 0.3333, 0.3322], ["N", 0.6667, 0.6667, 0.3322], ["N", 0.8333, 1.0, 0.3322], ["N", 0.6667, 0.1667, 0.3322], ["N", 0.8333, 0.5, 0.3322], ["N", 0.0, 0.8333, 0.3322], ["N", 1.0, 0.3333, 0.3322], ["H", 0.3333, 1.0, 0.3123], ["H", 0.1667, 0.1667, 0.3123], ["H", 0.3333, 0.5, 0.3123], ["H", 0.5, 0.8333, 0.3123], ["H", 0.6667, 0.6667, 0.3123], ["H", 0.6667, 0.1667, 0.3123], ["H", 0.8333, 0.5, 0.3123], ["H", 0.0, 0.8333, 0.3123], ["H", 1.0, 0.3333, 0.3123], ["Ga", 0.9753, 0.4849, 0.9993], ["Ga", 0.163, 0.8231, 0.9978], ["Ga", 0.0025, 0.9949, 0.9984], ["Ga", 0.1704, 0.3451, 0.998], ["Ga", 0.3301, 0.6666, 0.0025], ["Ga", 0.3298, 0.1635, 0.0029], ["Ga", 0.5051, 0.4945, 0.0028], ["Ga", 0.6527, 0.8236, 0.0002], ["Ga", 0.5026, 0.0003, 0.9991], ["Ga", 0.6911, 0.3381, 0.9952], ["Ga", 0.837, 0.6716, 0.0029], ["Ga", 0.8454, 0.1605, 0.9977], ["N", 0.1556, 0.6547, 0.0117], ["N", 0.3303, 0.9943, 0.0113], ["N", 0.1635, 0.1703, 0.0109], ["N", 0.3398, 0.5029, 0.0122], ["N", 0.4947, 0.8336, 0.0144], ["N", 0.4998, 0.3277, 0.0135], ["N", 0.666, 0.6649, 0.0128], ["N", 0.8306, 0.9877, 0.0115], ["N", 0.675, 0.166, 0.0103], ["N", 0.8255, 0.5036, 0.015], ["N", 0.0063, 0.8348, 0.0135], ["N", 0.0012, 0.3312, 0.0123], ["Ga", 0.1636, 0.6649, 0.0501], ["Ga", 0.3329, 0.998, 0.0501], ["Ga", 0.1653, 0.1675, 0.05], ["Ga", 0.3337, 0.4998, 0.0507], ["Ga", 0.4999, 0.8342, 0.0514], ["Ga", 0.5015, 0.3326, 0.0509], ["Ga", 0.667, 0.667, 0.0511], ["Ga", 0.8331, 0.9987, 0.0498], ["Ga", 0.6684, 0.1678, 0.0492], ["Ga", 0.8317, 0.4996, 0.0517], ["Ga", 0.0016, 0.8342, 0.0509], ["Ga", 1.0, 0.333, 0.0501], ["N", 0.0, 0.5, 0.0632], ["N", 0.1667, 0.8333, 0.0632], ["N", 0.0, 0.0, 0.0632], ["N", 0.1667, 0.3333, 0.0632], ["N", 0.3333, 0.6667, 0.0632], ["N", 0.3333, 0.1667, 0.0632], ["N", 0.5, 0.5, 0.0632], ["N", 0.6667, 0.8333, 0.0632], ["N", 0.5, 0.0, 0.0632], ["N", 0.6667, 0.3333, 0.0632], ["N", 0.8333, 0.6667, 0.0632], ["N", 0.8333, 0.1667, 0.0632], ["Ga", 0.0, 0.5, 0.1013], ["Ga", 0.1667, 0.8333, 0.1013], ["Ga", 0.0, 0.0, 0.1013], ["Ga", 0.1667, 0.3333, 0.1013], ["Ga", 0.3333, 0.6667, 0.1013], ["Ga", 0.3333, 0.1667, 0.1013], ["Ga", 0.5, 0.5, 0.1013], ["Ga", 0.6667, 0.8333, 0.1013], ["Ga", 0.5, 0.0, 0.1013], ["Ga", 0.6667, 0.3333, 0.1013], ["Ga", 0.8333, 0.6667, 0.1013], ["Ga", 0.8333, 0.1667, 0.1013], ["N", 0.1667, 0.6667, 0.1138], ["N", 0.3333, 1.0, 0.1138], ["N", 0.1667, 0.1667, 0.1138], ["N", 0.3333, 0.5, 0.1138], ["N", 0.5, 0.8333, 0.1138], ["N", 0.5, 0.3333, 0.1138], ["N", 0.6667, 0.6667, 0.1138], ["N", 0.8333, 1.0, 0.1138], ["N", 0.6667, 0.1667, 0.1138], ["N", 0.8333, 0.5, 0.1138], ["N", 0.0, 0.8333, 0.1138], ["N", 1.0, 0.3333, 0.1138], ["Ga", 0.1667, 0.6667, 0.152], ["Ga", 0.3333, 1.0, 0.152], ["Ga", 0.1667, 0.1667, 0.152], ["Ga", 0.3333, 0.5, 0.152], ["Ga", 0.5, 0.8333, 0.152], ["Ga", 0.5, 0.3333, 0.152], ["Ga", 0.6667, 0.6667, 0.152], ["Ga", 0.8333, 1.0, 0.152], ["Ga", 0.6667, 0.1667, 0.152], ["Ga", 0.8333, 0.5, 0.152], ["Ga", 0.0, 0.8333, 0.152], ["Ga", 1.0, 0.3333, 0.152], ["N", 0.0, 0.5, 0.1645], ["N", 0.1667, 0.8333, 0.1645], ["N", 0.0, 0.0, 0.1645], ["N", 0.1667, 0.3333, 0.1645], ["N", 0.3333, 0.6667, 0.1645], ["N", 0.3333, 0.1667, 0.1645], ["N", 0.5, 0.5, 0.1645], ["N", 0.6667, 0.8333, 0.1645], ["N", 0.5, 0.0, 0.1645], ["N", 0.6667, 0.3333, 0.1645], ["N", 0.8333, 0.6667, 0.1645], ["N", 0.8333, 0.1667, 0.1645], ["Ga", 0.0, 0.5, 0.2027], ["Ga", 0.1667, 0.8333, 0.2027], ["Ga", 0.0, 0.0, 0.2027], ["Ga", 0.1667, 0.3333, 0.2027], ["Ga", 0.3333, 0.6667, 0.2027], ["Ga", 0.3333, 0.1667, 0.2027], ["Ga", 0.5, 0.5, 0.2027], ["Ga", 0.6667, 0.8333, 0.2027], ["Ga", 0.5, 0.0, 0.2027], ["Ga", 0.6667, 0.3333, 0.2027], ["Ga", 0.8333, 0.6667, 0.2027], ["Ga", 0.8333, 0.1667, 0.2027], ["N", 0.1667, 0.6667, 0.2152], ["N", 0.3333, 1.0, 0.2152], ["N", 0.1667, 0.1667, 0.2152], ["N", 0.3333, 0.5, 0.2152], ["N", 0.5, 0.8333, 0.2152], ["N", 0.5, 0.3333, 0.2152], ["N", 0.6667, 0.6667, 0.2152], ["N", 0.8333, 1.0, 0.2152], ["N", 0.6667, 0.1667, 0.2152], ["N", 0.8333, 0.5, 0.2152], ["N", 0.0, 0.8333, 0.2152], ["N", 1.0, 0.3333, 0.2152], ["H", 0.3333, 1.0, 0.2351], ["H", 0.1667, 0.1667, 0.2351], ["H", 0.3333, 0.5, 0.2351], ["H", 0.5, 0.8333, 0.2351], ["H", 0.6667, 0.6667, 0.2351], ["H", 0.6667, 0.1667, 0.2351], ["H", 0.8333, 0.5, 0.2351], ["H", 0.0, 0.8333, 0.2351], ["H", 1.0, 0.3333, 0.2351], ["Sr", 0.1157, 0.1928, 0.939], ["O", 0.6153, 0.6882, 0.8985], ["O", 0.7092, 0.1967, 0.6718], ["Sr", 0.629, 0.7659, 0.7289], ["P", 0.7671, 0.2867, 0.8277], ["Sr", 0.7664, 0.1521, 0.7759], ["O", 0.4702, 0.3221, 0.6995], ["N", 0.9977, 0.5972, 0.7431], ["Sr", 0.0249, 0.1895, 0.7283], ["N", 0.53, 0.751, 0.6857], ["N", 0.2602, 0.4615, 0.8114], ["O", 0.7218, 0.5526, 0.8806], ["P", 0.0754, 0.1892, 0.6581], ["P", 0.5031, 0.8907, 0.7643], ["N", 0.1236, 0.2116, 0.8652], ["N", 0.8523, 0.3077, 0.7362], ["O", 0.5343, 0.0804, 0.5838], ["Sr", 0.9234, 0.3936, 0.6801], ["Sr", 0.5268, 0.3773, 0.8265], ["N", 0.1282, 0.7909, 0.9603], ["O", 0.8555, 0.4012, 0.8472], ["Sr", 0.7351, 0.1997, 0.9413], ["O", 0.7488, 0.3426, 0.801], ["N", 0.4125, 0.5619, 0.6443], ["Sr", 0.9917, 0.6763, 0.6062], ["O", 0.9832, 0.0152, 0.5823], ["O", 0.4797, 0.037, 0.8905], ["P", 0.0073, 0.8235, 0.9533], ["P", 0.8452, 0.0108, 0.5934], ["P", 0.8778, 0.912, 0.7823], ["O", 0.9801, 0.6069, 0.6544], ["O", 0.8599, 0.1528, 0.582], ["N", 0.5881, 0.7776, 0.9649], ["Sr", 0.0965, 0.5435, 0.9432], ["N", 0.029, 0.9726, 0.9615], ["O", 0.3301, 0.6964, 0.9659], ["Sr", 0.2878, 0.5273, 0.866], ["Sr", 0.4005, 0.858, 0.6034], ["P", 0.4943, 0.71, 0.6564], ["N", 0.2005, 0.1873, 0.6452], ["O", 0.4523, 0.7942, 0.9254], ["O", 0.9673, 0.7938, 0.9228], ["Sr", 0.9641, 0.59, 0.8781], ["Sr", 0.7436, 0.0118, 0.6631], ["P", 0.5128, 0.2985, 0.9612], ["N", 0.2769, 0.2662, 0.734], ["N", 0.3491, 0.4183, 0.8084], ["N", 0.8611, 0.4182, 0.968], ["O", 0.6162, 0.1989, 0.8389], ["Sr", 0.5231, 0.7052, 0.8197], ["N", 0.3305, 0.3296, 0.5727], ["O", 0.9882, 0.4747, 0.5868], ["O", 0.551, 0.8332, 0.6368], ["Sr", 0.7674, 0.5286, 0.9344], ["Sr", 0.7462, 0.2648, 0.6021], ["O", 0.5196, 0.5459, 0.8568], ["O", 0.5432, 0.2856, 0.9319], ["Sr", 0.3165, 0.0914, 0.761], ["O", 0.3524, 0.189, 0.9646], ["O", 0.5338, 0.3205, 0.7469], ["O", 0.7539, 0.621, 0.8155], ["O", 0.3647, 0.6472, 0.583], ["Sr", 0.2364, 0.7553, 0.7185], ["Sr", 0.4149, 0.5463, 0.9359], ["O", 0.1781, 0.6059, 0.6782], ["P", 0.9938, 0.4562, 0.7369], ["Sr", 0.7805, 0.5255, 0.7687], ["Sr", 0.3124, 0.4726, 0.6893], ["P", 0.2552, 0.226, 0.8809], ["O", 0.2088, 0.0967, 0.8999], ["O", 0.1984, 0.3967, 0.9625], ["O", 0.8369, 0.197, 0.823], ["O", 0.2095, 0.7026, 0.6324], ["O", 0.3365, 0.005, 0.7216], ["O", 0.3202, 0.3582, 0.8992], ["Sr", 0.3012, 0.4869, 0.7618], ["Sr", 0.1956, 0.4686, 0.6113], ["O", 0.8686, 0.0358, 0.6229], ["Sr", 0.7976, 0.9096, 0.9413], ["O", 0.187, 0.8741, 0.5854], ["O", 0.9751, 0.7697, 0.8445], ["O", 0.5305, 0.4519, 0.9636], ["P", 0.1408, 0.6913, 0.6591], ["N", 0.1303, 0.4549, 0.7269], ["N", 0.7495, 0.7741, 0.8545], ["O", 0.6028, 0.8762, 0.7837], ["O", 0.8806, 0.1357, 0.9631], ["O", 0.05, 0.3115, 0.6509], ["O", 0.6007, 0.9824, 0.7416], ["O", 0.3717, 0.2285, 0.8627], ["O", 0.8559, 0.7119, 0.9658], ["Sr", 0.3874, 0.9769, 0.8492], ["O", 0.4953, 0.515, 0.7303], ["O", 0.1867, 0.8347, 0.6715], ["N", 0.9415, 0.0612, 0.7713], ["O", 0.8084, 0.7821, 0.765], ["O", 0.4054, 0.7438, 0.7525], ["P", 0.4403, 0.3518, 0.7276], ["Sr", 0.595, 0.2822, 0.886], ["Sr", 0.0802, 0.2001, 0.8184], ["Sr", 0.9388, 0.2772, 0.8816], ["P", 0.477, 0.8229, 0.9554], ["Sr", 0.5898, 0.8995, 0.8869], ["O", 0.4313, 0.9616, 0.7775], ["P", 0.6515, 0.638, 0.8733], ["Sr", 0.2425, 0.0751, 0.6873], ["O", 0.7821, 0.6268, 0.5854], ["O", 0.8386, 0.0521, 0.9026], ["Sr", 0.2179, 0.105, 0.6017], ["O", 0.8237, 0.3815, 0.9063], ["O", 0.1235, 0.5198, 0.8949], ["O", 0.4254, 0.7828, 0.8508], ["P", 0.8434, 0.7553, 0.8315], ["Sr", 0.5792, 0.6411, 0.6016], ["N", 0.9939, 0.1032, 0.6828], ["Sr", 0.3326, 0.9923, 0.9298], ["Sr", 0.9696, 0.9541, 0.8823], ["N", 0.8958, 0.8946, 0.8123], ["N", 0.5032, 0.9759, 0.962], ["Sr", 0.5905, 0.1722, 0.7125], ["N", 0.7041, 0.8795, 0.5846]]}, "definitions": "The barrier for holes is the channel's valence edge less the insulator's, and that for electrons is the insulator's conduction edge less the channel's. By our own rule, the glass's valence edge passes over one filled level for every 20 anions, which in oxides usually puts it 0.2 to 0.7 eV under the highest, and with nitrogen can put it further. Its conduction edge passes over up to as many empty levels that are spread over fewer than ten atoms.", "notes_on_the_results": {"why_null": "Most of this design's stacks have no gap, so charge can cross their interfaces and pin the line-up. The mean barriers are left null, as are those of each stack with no gap."}, "run_times": ["r²SCAN and HSE06 on the channel's crystal (4 atoms): 11 s on 16 vCPUs (Intel Xeon).", "melt, quench and vibrations of the glass with PET-MAD, 6 runs (106 atoms): 1,829 to 1,896 s each on 4 vCPUs (AMD EPYC).", "r²SCAN relaxation of the glass in the DFT code, 6 runs (106 atoms): 182 to 665 s each on 16 vCPUs (AMD EPYC, Intel Xeon).", "levels of the glass in the DFT code, once with HSE06 and twice with dielectric-dependent PBE0, 6 runs (106 atoms): 211 to 409 s each on 16 vCPUs (AMD EPYC, Intel Xeon).", "melt and quench of the insulator on the channel with PET-MAD, 10 runs (289 atoms): 695 to 4,413 s each on 16 vCPUs (AMD EPYC, Intel Xeon).", "r²SCAN relaxation of the stack in the DFT code, 10 runs (379 atoms): 596 to 2,783 s each on 16 vCPUs (AMD EPYC, Intel Xeon)."]}